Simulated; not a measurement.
{"formula": "Cu6InO8", "space_group": "Fm-3m", "property": "Raman spectrum", "method": {"name": "harmonic modes at Γ, from force constants by displacements in r²SCAN", "program": "The DFT code, with our own scripts for the modes and their symmetries", "known_error": "In our tests on 8 metals, half of 23 measured Raman lines were met within 2.1%, but three were 13 to 15% off."}, "notes": ["Only a few kinds of bond are examined in naming a mode's motion, so it may also stretch others.", "The lines' areas aren't calculated.", "The magnetic order has less symmetry than the atoms, and the modes are averaged over its domains, so any splitting that it causes is left out.", "Scattering by magnons is left out.", "The k-points can move a metal's low modes far: in our tests a denser mesh raised one by half in one metal, and made a large imaginary one real in another.", "The remaining notes are on the crystal's structure and ground state.", "Without a U, r²SCAN can turn an insulating oxide or halide with moments into a metal.", "r²SCAN can give a metal moments that are too large, or that the real one lacks, and can choose the wrong order."], "caution": "Some of these results are doubtful; see the notes after them.", "values": {"lines_allowed_by_symmetry": 4, "strongest_line_cm-1": null, "strongest_line_percent_of_area": null, "strongest_line_efficiency_1e-9_per_cm_per_sr": null, "total_efficiency_1e-9_per_cm_per_sr": null, "lines": [{"frequency_cm-1": 331, "symmetry": "T2g", "kinetic_energy_and_motion": "O 100%"}, {"frequency_cm-1": 452, "symmetry": "T2g", "kinetic_energy_and_motion": "O 100%; stretches Cu–O"}, {"frequency_cm-1": 480, "symmetry": "Eg", "kinetic_energy_and_motion": "O 100%; stretches Cu–O"}, {"frequency_cm-1": 557, "symmetry": "A1g", "kinetic_energy_and_motion": "O 100%"}], "optical_modes_by_where_symmetry_allows_them": {"Raman": "A1g + Eg + 2T2g", "infrared": "5T1u", "neither Raman nor infrared": "2A2u + 2Eu + T1g + 3T2u"}}, "structure": {"cell": {"a": 9.143}, "sites": [["Cu", "24d", 0, 0.25, 0.25], ["In", "4a", 0, 0, 0], ["O", "32f", 0.1425, 0.1425, 0.1425]], "relaxed_in": "r²SCAN", "starting_structure": "a calculated one from the Materials Project"}, "ground_state": {"method": "r²SCAN", "program": "dft", "energy_above_hull_meV_per_atom": 15, "magnetic_order": "ferrimagnetic"}, "notes_on_the_results": {"notes": ["In r²SCAN the crystal has no gap, so any laser would be in resonance.", "A separate calculation of its harmonic spectrum, by frozen waves, found no imaginary mode at its own wavevectors.", "The remaining notes are on the crystal's structure and ground state.", "In its magnetic order, a distortion strains the crystal by up to 0.2% and shifts atoms by up to 0.03 Å, which is averaged out in the structure that is given."]}, "run_times": {"this_property": ["r²SCAN finite-difference Γ-point phonons with their ground state (15 atoms, 480 k-points, spin-polarised): 46 min on 16 vCPUs (AMD EPYC)."]}}